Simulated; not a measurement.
{"material": "rutile TiO₂ with 2 Bi for Ti and 1 O vacancy in 16 formula units, in the lowest arrangement found, stress-free", "wanted": "its permittivity, soft modes and gap, as a capacitor's dielectric", "series": ["rutile TiO₂ with 2 M for Ti and 1 O vacancy in 16 formula units, in the lowest arrangement found, stress-free: M changes", "rutile TiO₂ with n times 2 Bi for Ti and 1 O vacancy, in the lowest arrangement found, stress-free: the share changes"], "method": "Plane-wave PAW DFT in VASP 6.6.1 (a patched build, r10), at 0 K and without spin, in a neutral periodic cell, Ti₁₄Bi₂O₃₁. It has a cutoff of 600 eV, mostly the GW potentials, a correction for Pulay stress, and 8 k-points, moved a quarter of a step off Γ. The learned potential PET-MAD relaxed all 44 distinct arrangements of the added and missing atoms. It then searched for distortions from 218 shaken starts, and PBEsol relaxed its lowest 5 minima and went on from the lowest. The arrangements had two searches, of which the second and longer favoured symmetric ones, and replaced the first only if PBEsol put it 3 meV per formula unit lower. Each functional relaxed the atoms and the lattice itself, and went on downhill wherever a vibration at Γ was unstable, alone or with a strain, whose stiffness was taken from the learned potential. So only distortions with this cell's period were tried. Force constants are by central differences: along all 138 directions in PBEsol, and along the soft and polar ones (20 in r²SCAN+rVV10 and 24 in the LDA) in the others, with PBEsol's between the rest. Optical permittivities and Born charges are by perturbation theory, which VASP doesn't have for meta-GGAs. So each permittivity that is labelled r²SCAN+rVV10 has that functional's structure and forces, but PBEsol's optical part and Born charges on that structure. For fields of 1 MV/cm, the atoms are relaxed at fixed strain under the field's forces on their zero-field Born charges, with the symmetry that the field leaves. Gaps are on a finer mesh through Γ. A hybrid's is for the r²SCAN+rVV10 structure, as PBEsol's gap there plus the hybrid's change from it on a coarse mesh. The dielectric-dependent hybrid is PBE0 with its share of exact exchange set to 1 over PBEsol's mean optical permittivity there.", "definitions": "Permittivities are relative and at fixed strain, for one domain with classical ions at 0 K, and have no part from moving walls, hopping defects or carriers. a, b and c are the conventional axes of the ideal rutile structure, as this cell deforms them. Where it shears them, values along a, b and c are along the three perpendicular directions that lie nearest to them. A mean is a third of the trace. A numerical range is for every force constant being 0.1 eV/Å² stiffer or softer, and a permittivity is given as over a value where a direction that carries a dipole is too flat to resolve. The permittivity between two fields is the change in electric displacement over the change in field, each applied to the relaxed cell. An axis's soft mode is the lowest transverse vibration that gives at least a tenth of the ions' permittivity along it, or else the one that gives most. Where several give about a tenth, a slight change in the forces can change which that is. A negative frequency is an imaginary one. A polar distortion is one that allows a polarisation which the ions on their ideal sites wouldn't, and may be only a dopant's off-centring. Shifts are from the nearest ideal sites, less the anions' mean shift. Their polarisation has no part from the electrons, and includes that of the atoms that move around a dopant or vacancy, which isn't ferroelectricity. Space groups hold within 0.012 Å, and coordinations are Hoppe's effective ones. A cell's framework is the bonds of the cations on Ti's sites, up to 1.3 times each one's mean length. The cell counts as its phase while it keeps most of the ideal framework's bonds, gains few others, and keeps roughly its shape, so it may be tilted, distorted, or rebuilt around a dopant.", "known_errors": ["Against measurements, where the first method is judged by marks that were set beforehand. In these checks alone, a cell with any polar distortion counts as having a 1/ε of 0, since none of the measured crystals is ferroelectric.", "1/ε of rutile, anatase, SnO₂ and GeO₂ at room temperature, in r²SCAN+rVV10, PBEsol and the LDA: 7 values are off by a mean 27%, 31% and 21%, or with signs −23%, −31% and −19% (mark 20%). That misses.", "1/ε of rutile, titanates and BaZrO₃ under 50 K, in r²SCAN+rVV10, PBEsol and the LDA: 6 values are off by a mean 32%, 49% and 31%, or with signs −27%, −49% and −2.7% (mark 20%). That misses.", "1/ε between undoped oxides or their axes, in r²SCAN+rVV10, PBEsol and the LDA: 20 changes are off by 23%, 24% and 26% of their mean size (mark 50%); the sign is right in 20, 20 and 20 of 20 (mark 80%). That passes. Scored again afterwards, with each polar cell's own permittivity: 20 changes are off by 24%, 26% and 26% of their mean size; the sign is right in 20, 19 and 20 of 20.", "1/ε with doping or alloying, in rutile, perovskites and MgO, where Al in rutile has only a sign, in r²SCAN+rVV10, PBEsol and the LDA: 7 changes are off by 132%, 122% and 136% of their mean size (mark 50%); the sign is right in 8, 5 and 7 of 10 (mark 80%). That misses. Scored again afterwards, with each polar cell's own permittivity: 7 changes are off by 62%, 72% and 63% of their mean size; the sign is right in 8, 6 and 7 of 10.", "SrTiO₃'s permittivity between ±1 MV/cm at room temperature, from a fit that is probably extrapolated, and which of two directions in rutile a field lowers more, in r²SCAN+rVV10, PBEsol and the LDA: 1 value is off by 39%, 54% and 17%, or with signs 39%, 54% and 17% (mark 30%); the sign is right in 1, 1 and 1 of 1 (mark 100%). That misses.", "Undoped oxides' soft modes at room temperature, in r²SCAN+rVV10, PBEsol and the LDA: 11 values are off by a mean 17%, 27% and 15%, or with signs −14%, −27% and −9% (mark 15%). That misses.", "Undoped oxides' lattice constants at room temperature, in r²SCAN+rVV10, PBEsol and the LDA: 12 values are off by a mean 0.2%, 0.3% and 1.2%, or with signs −0.2%, −0.3% and −1.2% (mark 0.5%). That passes.", "Undoped oxides' optical permittivity, which for the first method is PBEsol's on its structure, in r²SCAN+rVV10, PBEsol and the LDA: 7 values are off by a mean 15%, 16% and 15%, or with signs 15%, 16% and 15% (mark 10%). That misses.", "Undoped oxides' gaps, mostly optical ones, in HSE06, the dielectric-dependent hybrid, r²SCAN+rVV10, PBEsol and the LDA: 18 values are off by a mean 8%, 6%, 29%, 42% and 40%, or with signs −2.6%, 3.0%, −29%, −42% and −40% (mark 10%); 11 changes are off by 38%, 20%, 38%, 48% and 43% of their mean size (mark 50%); the sign is right in 10, 11, 10, 9 and 10 of 11 (mark 80%). That passes.", "Undoped rutile TiO₂ is much too soft here. Its permittivity in r²SCAN+rVV10 is about 270 along a and 440 along c, against a measured 90 and 167 at room temperature, and 115 and 251 at 4 K (Samara and Peercy). So it probably turns polar too readily with strain or dopants. In PBEsol even the stress-free crystal distorts, by its vibration at (½, ½, ¼), which the real one doesn't.", "A ferroelectric cell's permittivity is that of one frozen domain. So a dopant or strain that makes it more polar can lower it here, and yet raise it at room temperature, by bringing the Curie point nearer. No such permittivity has a check against measurements.", "A finer k-mesh moved a soft mode's force constant by up to 0.1 eV/Å² in rutile, anatase and SrTiO₃, which is about 3% of a permittivity of 100, and 30% of one of 1,000. Equivalent axes can differ by as much. Four cases were repeated whole on finer meshes, which moved their gaps by under 1%.", "In the first 63 repeats in Quantum ESPRESSO, with other potentials, PBEsol's 1/ε differed by a median 3%. Soft crystals differed more: KTaO₃'s permittivity was about 330 here and 2,500 there, and BaO's 109 and 75.", "A doped cell is one arrangement, and not an average over them. So the arrangement, and the cell's shape, can decide the sign of a change, and of a trend with the share.", "The learned potential slightly favours polar forms. Of the first 135 cells that were searched again from another seed, two ended lower, by 1 and 4 meV per formula unit. "], "doubts": ["Some of these results are doubtful; see the notes after them."], "static_permittivity_along_a_b_c": {"r²SCAN+rVV10": [156, 156, 271], "PBEsol": [170, 170, 191], "LDA": [145, 145, 280]}, "mean_static_permittivity": {"r²SCAN+rVV10": 194, "PBEsol": 177, "LDA": 190}, "principal_static_permittivities": {"r²SCAN+rVV10": [73.5, 202, 308], "PBEsol": [65.7, 215, 250], "LDA": [93.3, 147, 329]}, "optical_permittivity_along_a_b_c": {"PBEsol on the r²SCAN+rVV10 structure": [7.23, 7.23, 8.41], "PBEsol": [7.12, 7.12, 8.21], "LDA": [7.36, 7.36, 8.52]}, "along c (the most polarisable axis in PBEsol)": {"static_permittivity's_numerical_range": {"r²SCAN+rVV10": [240, 315], "PBEsol": [174, 215], "LDA": [246, 328]}, "permittivity_between_fields_of_±1_MV_per_cm": {"r²SCAN+rVV10": 314, "PBEsol": 361, "LDA": 291}, "polarisation_gained_in_each_field_uC_per_cm2": {"r²SCAN+rVV10": [14.04, 41.33], "PBEsol": [11.31, 52.44], "LDA": [13.86, 37.48]}, "energy_stored_in_each_field_J_per_cm3": {"r²SCAN+rVV10": [5.96, 11.4], "PBEsol": [5.01, 11.74], "LDA": [5.79, 12.15]}}, "soft_mode_along_a_b_c_per_cm": {"r²SCAN+rVV10": [53, 53, 53], "PBEsol": [38, 38, 53], "LDA": [50, 50, 50]}, "its_share_of_the_ions'_permittivity": {"r²SCAN+rVV10": [0.11, 0.11, 0.47], "PBEsol": [0.15, 0.15, 0.35], "LDA": [0.18, 0.18, 0.41]}, "the_cell's_lowest_and_highest_optical_vibration_per_cm": {"PBEsol": [38, 838]}, "gap_eV": {"r²SCAN+rVV10": 2.16, "PBEsol": 1.96, "LDA": 1.84, "HSE06": 3.03, "dielectric-dependent hybrid": 2.87}, "dielectric-dependent_hybrid's_share_of_exact_exchange": 0.131, "space_group": {"r²SCAN+rVV10": "Cm, whose arrangement is itself polar", "PBEsol": "Cm, whose arrangement is itself polar", "LDA": "Cm, whose arrangement is itself polar"}, "a_b_c_A": {"r²SCAN+rVV10": [4.624, 4.624, 3.032], "PBEsol": [4.635, 4.635, 3.026], "LDA": [4.588, 4.588, 2.999]}, "angles_deg": {"r²SCAN+rVV10": [90.3, 89.7, 90.0], "PBEsol": [90.4, 89.6, 90.1], "LDA": [90.3, 89.7, 89.9]}, "volume_per_formula_unit_A3": {"r²SCAN+rVV10": 32.41, "PBEsol": 32.5, "LDA": 31.56}, "mean_polar_shift_of_Ti_along_a_b_c_A": {"r²SCAN+rVV10": [0.026, -0.026, 0.018], "PBEsol": [0.026, -0.026, 0.041], "LDA": [0.018, -0.018, 0.013]}, "polarisation_of_the_ions'_shifts_by_formal_charges_uC_per_cm2": {"r²SCAN+rVV10": 7.5, "PBEsol": 9.5, "LDA": 5.8}, "what_explains_them_in_r²SCAN+rVV10": {"by_element": {"Bi": {"mean_bond_A": 2.202, "shortest_bond_A": 2.119, "coordination": 4.9, "largest_shift_A": 0.22, "mean_PBEsol_born_charge_along_a_b_c_e": [4.46, 4.46, 5.69]}, "Ti": {"mean_bond_A": 1.95, "shortest_bond_A": 1.744, "coordination": 5.7, "largest_shift_A": 0.36, "mean_PBEsol_born_charge_along_a_b_c_e": [6.04, 6.04, 7.09]}, "O": {"largest_shift_A": 0.3, "mean_PBEsol_born_charge_along_a_b_c_e": [-3.02, -3.02, -3.57]}}, "framework's_bonds": {"ideal": 93, "lost": 0, "new": 0}, "cations_on_the_sites_beside_each_anion_vacancy": ["Bi Bi Ti"], "valence_edge": {"over_the_mean_potential_at_the_oxygen_cores_eV": 122.95, "elements'_shares": {"O": 0.62, "Bi": 0.25, "Ti": 0.13}}, "conduction_edge": {"over_the_mean_potential_at_the_oxygen_cores_eV": 125.11, "elements'_shares": {"Ti": 0.89, "O": 0.06}}}, "changes": {"from": "rutile TiO₂, stress-free", "1000 over the mean static permittivity": {"r²SCAN+rVV10": 2.0, "PBEsol": 3.6, "LDA": 1.2, "methods_agree_on_the_sign": "yes"}, "the permittivity between fields of ±1 MV/cm along the most polarisable axis": {"r²SCAN+rVV10": 10.0, "PBEsol": -54.0, "LDA": 19.0, "methods_agree_on_the_sign": "no"}, "the gap, in eV": {"r²SCAN+rVV10": -0.05, "PBEsol": 0.09, "LDA": 0.0, "HSE06": -0.37, "dielectric-dependent hybrid": -0.13, "methods_agree_on_the_sign": "no"}}, "r²SCAN+rVV10_structure": {"cell_A": [[4.641, 4.605, 6.063], [4.605, 4.641, -6.063], [-4.643, 4.643, -6.092]], "fractional_positions": {"Bi": "0.1287 0.3713 0.0141; 0.4766 0.0234 0.4724", "Ti": "0.0032 0.9977 0.9871; 0.3876 0.1124 0.0113; 0.1186 0.8689 0.4914; 0.9785 0.5215 0.4746; 0.3696 0.6213 0.4878; 0.2464 0.2536 0.5377; 0.6311 0.3814 0.4914; 0.8787 0.1304 0.4878; 0.2570 0.7476 0.9960; 0.6217 0.8783 0.9926; 0.5023 0.4968 0.9871; 0.8672 0.6328 0.9976; 0.7524 0.2430 0.9960; 0.7545 0.7455 0.5124", "O": "0.1069 0.0999 0.4974; 0.2165 0.2835 0.7025; 0.4631 0.0369 0.7055; 0.0284 0.4716 0.3109; 0.0776 0.6309 0.9940; 0.1766 0.1181 0.0174; 0.3819 0.3234 0.0174; 0.6025 0.0972 0.9971; 0.0333 0.9776 0.8053; 0.2736 0.7095 0.8107; 0.1427 0.6534 0.4932; 0.3420 0.8249 0.5120; 0.5224 0.4667 0.8053; 0.2238 0.7713 0.2005; 0.4001 0.3931 0.4974; 0.5964 0.5939 0.5056; 0.7905 0.2264 0.8107; 0.4674 0.5225 0.1978; 0.6751 0.1580 0.5120; 0.8466 0.3573 0.4932; 0.7287 0.2762 0.2005; 0.9775 0.0326 0.1978; 0.7185 0.7815 0.6906; 0.9717 0.5283 0.6903; 0.5468 0.9532 0.2963; 0.4028 0.8975 0.9971; 0.7728 0.7272 0.3041; 0.6453 0.6583 0.9977; 0.8417 0.8547 0.9977; 0.8691 0.4224 0.9940; 0.9061 0.9036 0.5056"}}, "notes_on_the_results": {"doubts": ["In r²SCAN+rVV10, PBEsol and the LDA a field of 1 MV/cm seems to switch the cell to another polarisation or form, which may even lie slightly lower, so the permittivity between the fields includes that jump, and may not be reversible.", "In r²SCAN+rVV10, PBEsol and the LDA the cell is polar, so its permittivity may be a frozen ferroelectric's, and far from that at room temperature."]}, "run_times": ["a search with the learned potential PET-MAD, 4 runs (47 atoms): 367 to 613 s each on 16 vCPUs (AMD EPYC).", "a search with the learned potential PET-MAD, 4 runs (47 atoms): 439 to 875 s each on 32 vCPUs (AMD EPYC).", "PBEsol relaxation in VASP, 18 runs (47 atoms): 158 to 1,327 s each on 32 vCPUs (AMD EPYC, Intel Xeon).", "PBEsol forces on displaced atoms in VASP, 19 runs (47 atoms): 1,142 to 3,193 s each on 32 vCPUs (AMD EPYC, Intel Xeon).", "r²SCAN+rVV10 relaxation in VASP, 6 runs (47 atoms): 491 to 3,362 s each on 32 vCPUs (AMD EPYC, Intel Xeon).", "PBEsol permittivity and Born charges by perturbation theory in VASP, 3 runs (47 atoms): 2,576 to 5,654 s each on 32 vCPUs (AMD EPYC, Intel Xeon).", "r²SCAN+rVV10 forces on displaced atoms in VASP, 14 runs (47 atoms): 1,154 to 4,148 s each on 32 vCPUs (AMD EPYC, Intel Xeon).", "r²SCAN+rVV10 relaxation under constant forces in VASP, 8 runs (47 atoms): 1,389 to 4,265 s each on 32 vCPUs (AMD EPYC, Intel Xeon).", "r²SCAN+rVV10 levels on a fine mesh in VASP (47 atoms): 1,059 s on 32 vCPUs (AMD EPYC).", "PBEsol relaxation under constant forces in VASP, 5 runs (47 atoms): 819 to 1,323 s each on 32 vCPUs (AMD EPYC, Intel Xeon).", "PBEsol levels on a fine mesh in VASP, 5 runs (47 atoms): 587 to 1,149 s each on 32 vCPUs (AMD EPYC, Intel Xeon).", "LDA relaxation in VASP, 4 runs (47 atoms): 218 to 982 s each on 32 vCPUs (AMD EPYC).", "LDA forces on displaced atoms in VASP, 6 runs (47 atoms): 298 to 2,757 s each on 32 vCPUs (AMD EPYC, Intel Xeon).", "LDA permittivity and Born charges by perturbation theory in VASP (47 atoms): 4,216 s on 32 vCPUs (Intel Xeon).", "LDA relaxation under constant forces in VASP, 5 runs (47 atoms): 602 to 1,440 s each on 32 vCPUs (AMD EPYC).", "LDA levels on a fine mesh in VASP (47 atoms): 1,033 s on 32 vCPUs (AMD EPYC).", "HSE06 single point in VASP, 4 runs (47 atoms): 1,468 to 1,994 s each on 32 vCPUs (AMD EPYC, Intel Xeon).", "dielectric-dependent hybrid single point in VASP (47 atoms): 1,891 s on 32 vCPUs (AMD EPYC)."]}